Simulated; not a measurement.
{"formula": "C15H10Cl2O", "space_group": "P-1", "property": "point defect", "of": {"defect": "S on O's site"}, "method": {"name": "r²SCAN+rVV10 supercell at one k-point, searched from several starting structures in PBEsol, corrected for its size, and set against HSE06's band edges", "program": "VASP 6.6.1, with our DFT code for the band edges and the permittivity, and pydefect 0.10.1 for the correction"}, "notes": ["Charges from +2 to −2 were calculated, in a supercell of 112 atoms whose images lie 9.0 Å apart. There, at one mean-value k-point, away from Γ, VASP relaxed 17 defect structures with PBEsol, and then, with r²SCAN+rVV10, the best at each charge that the defect held. A relaxation stops, often at its first step in the second functional, once it is predicted to gain under 4 meV more in the first or 8 meV in the second, and that gain is counted. One that runs out of steps may have up to 50 meV left. The size correction (after Kumagai and Oba) uses a static permittivity of 2.7 to 5.0 by axis.", "An electron that might trap itself beside it wasn't sought. Only the nearest neighbours are listed, so longer bonds may be left out.", "The remaining notes are on the crystal's structure and ground state.", "In a crystal of molecules, the gap in r²SCAN+rVV10 was typically 35 to 45% narrower than by G₀W₀ in our tests."], "caution": "Some of these results are doubtful; see the notes after them.", "structure": {"cell": {"a": 5.83, "b": 7.149, "c": 14.552, "alpha": 102, "beta": 95.1, "gamma": 93.11}, "sites": [["C", "2i", -0.0008, 0.206, 0.4623], ["C", "2i", 0.0163, 0.0714, 0.2918], ["C", "2i", 0.0684, 0.6373, 0.3773], ["C", "2i", 0.0838, 0.0309, 0.7951], ["C", "2i", 0.1025, 0.519, 0.2084], ["C", "2i", 0.114, 0.903, 0.6309], ["C", "2i", 0.152, 0.7069, 0.4679], ["C", "2i", 0.1977, 0.5436, 0.3025], ["C", "2i", 0.2217, 0.4368, 0.1338], ["C", "2i", 0.3099, 0.1116, 0.8071], ["C", "2i", 0.3416, 0.9827, 0.642], ["C", "2i", 0.4161, 0.477, 0.3202], ["C", "2i", 0.4365, 0.0878, 0.7297], ["C", "2i", 0.4381, 0.3744, 0.1539], ["C", "2i", 0.465, 0.6089, 0.7535], ["H", "2i", 0.0666, 0.4318, 0.8063], ["H", "2i", 0.1118, 0.3432, 0.6426], ["H", "2i", 0.1476, 0.4189, 0.0614], ["H", "2i", 0.1921, 0.134, 0.3009], ["H", "2i", 0.3332, 0.7016, 0.491], ["H", "2i", 0.2988, 0.664, 0.7401], ["H", "2i", 0.3849, 0.1904, 0.8759], ["H", "2i", 0.3884, 0.8485, 0.2614], ["H", "2i", 0.445, 0.9654, 0.583], ["H", "2i", 0.4928, 0.4909, 0.3922], ["O", "2i", 0.2112, 0.222, 0.4779], ["Cl", "2i", 0.0729, 0.9393, 0.1074], ["Cl", "2i", 0.4094, 0.7295, 0.9381]], "relaxed_in": "r²SCAN+rVV10", "starting_structure": "a measured one from the Crystallography Open Database"}, "values": {"stable_charges": null, "transition_levels": null, "formation_energy_with_fermi_level_at_valence_band_top_eV": null, "formation_energy_with_fermi_level_in_mid_gap_eV": null}, "ground_state": {"method": "r²SCAN+rVV10", "program": "our DFT code", "energy_above_hull_meV_per_atom": 218, "magnetic_order": "none"}, "notes_on_the_results": {"notes": ["The band edges are HSE06's, by our DFT code, 3.0 eV apart. Aligned by the mean electrostatic potential, HSE06's valence-band top lies 0.33 eV below r²SCAN+rVV10's, and its conduction-band bottom 0.37 eV above r²SCAN+rVV10's, whose gap is 2.26 eV with the supercell's settings. Unless it is said below, a deep level stays put while those edges move, so its depth changes by that edge's shift.", "The defect's levels aren't settled, since at a charge of +2 and +1 the whole cell rearranged. Started from the same rearrangement, the perfect supercell gains nothing that matters in PBEsol, so the rearrangement is the defect's own, and reaches too far for this cell.", "The study goes on without counting those runs of the defect, so none of the numbers below is settled. That leaves no calculated state at a charge of +2, though one there may be stable. It may lie far lower, so any formation energy below may be far too high, and any charge beyond those that were calculated is a guess. As the Fermi level rises through the gap, the defect's charge goes from +1 to 0. (+1/0) lies 0.27 eV above the valence-band top and 2.68 eV below the conduction-band bottom.", "At a charge of 0, it has 1 C at 1.65 Å, where O had 1 C at 1.23 Å, and lies 0.3 Å off the site. At a charge of +1, with one unpaired electron and 43% of the atoms' spin on one S, it has 1 C at 1.67 Å, where O had 1 C at 1.23 Å, and lies 0.4 Å off the site.", "Formation energy, not settled: −0.43 eV with the Fermi level in mid-gap (−0.70 eV at the valence-band top and −0.43 eV at the conduction-band bottom), with chemical potentials, counted from the elements at 0 K, of 0.00 eV for S and −2.93 eV for O, in equilibrium with elemental C, elemental S, solid CH₄ from the Materials Project, solid HCl from the Materials Project and solid (H₃O)Cl from the Materials Project. By these energies the crystal can't form from Cl₂, H₂ and O₂ at 1000 K and 1 bar (−1.20 eV for Cl, −0.71 eV for H and −1.10 eV for O), so, of the growths that its competing phases allow, the one that needs the least of those gases is taken, whether or not it is the best. Where the energy is below zero, the defect would form until it had moved the Fermi level. These energies put the crystal 218 meV per atom above its competing phases of other formulas, so it is taken as level with them, which narrows the chemical potentials' range or fixes them.", "At a charge of +1 the defect can capture an electron from the conduction-band bottom, which frees 2.68 eV. Its luminescence isn't settled, since its level (+1/0) turns on whether one of its orbitals moves with a band edge, which is in doubt, so these numbers are only for information. The atoms then move, by 3.7 amu^½ Å in mass-weighted distance, and give 0.28 eV to phonons, so the emission peaks at 2.40 eV. Of that relaxation, 0.04 eV is the correction for the cell's size, mostly for the ions' polarisation beyond it. The motion and its forces are only those within the cell. By the forces that set off that motion, the phonons' mean energy is 73 meV, and so the Huang–Rhys factor is 3.8. That makes the band 0.34 eV wide at half its height in the cold, and 0.36 eV at 300 K. The two states' parabolas cross 5.1 eV up, which is the classical barrier to capture without light. Any error in HSE06's gap passes into these energies.", "At a charge of +2 and +1 at least one starting structure didn't settle, or rearranged the whole cell, and is left out.", "These further numbers aren't settled. States at a charge of +2 and +1 aren't counted, since the whole cell rearranged. If they are counted, then by r²SCAN+rVV10's own states, at +2, +1, 0, −1 and −2, the uncounted state at a charge of +2 misses being stable by 0.33 eV, and the uncounted state at a charge of +1 misses being stable by 0.15 eV."], "on_the_method": {"known_error": "This sort of defect wasn't checked systematically, but donors' levels deeper than 0.1 eV were 0.4 eV from measured ones on average, and anion vacancies' 0.6 eV; formation energies were 0.5 eV off for Schottky and Frenkel pairs, nearly all in halides, and a like calculation of neutral oxygen vacancies was 0.8 eV off."}}, "run_times": {"this_property": ["Our DFT code, r²SCAN single point, 2 runs (56 atoms): 6 s (24 k-points) and 15 s (72 k-points) on 16 vCPUs (AMD EPYC).", "Our DFT code, r²SCAN single point with band energies, 3 runs (56 atoms): from 8 s (24 k-points, bands at 22 k-points) to 24 s (24 k-points, bands at 54 k-points) on 16 vCPUs, summing to 49 s.", "Our DFT code, HSE06 single point with band energies (56 atoms, 24 k-points, bands at 2 k-points): 7.2 min on 32 vCPUs (Intel Xeon).", "Our DFT code, r²SCAN DFPT Γ-point phonons, permittivity and Born charges with their ground state (56 atoms, 32 k-points, further k-points of its own for the field's response): 6.3 min on 16 vCPUs (Intel Xeon).", "pydefect, finite-size charge corrections, 20 runs: 2 to 5 s each on 4 vCPUs (Intel Xeon), summing to 72 s.", "Its runs, timed or not, include those on the perfect crystal, and any on an element, but not those behind its hull of competing phases."]}}